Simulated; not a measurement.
{"formula": "TiBi", "space_group": "P6_3/mmc", "property": "surface energy and work function", "of": {"face": "(0 0 0 1)", "termination": "half a plane of Ti, with Bi at 1.58 Å beneath it as cut"}, "method": {"name": "r²SCAN on a slab", "program": "dft"}, "notes": ["The cut leaves half of one plane on each side, and a face that ends in a whole plane can have very different values.", "The cut breaks 19.7 Ti–Bi (2.88 to 2.89 Å) and 6.6 Ti–Ti (3.15 Å) bonds per nm², for the two new faces together.", "The slab is bare and stoichiometric. A learned potential (PET-OMat) chose its cut and starting positions, from which r²SCAN relaxed it, with its middle held.", "The values leave out spin–orbit coupling.", "The remaining notes are on the crystal's structure and ground state.", "r²SCAN can give a metal moments that are too large, or that the real one lacks, and can choose the wrong order."], "caution": "Some of these results are doubtful; see the notes after them.", "values": {"surface_energy_J_per_m2": null, "work_function_eV": null}, "structure": {"cell": {"a": 4.19, "c": 6.307}, "sites": [["Ti", "2a", 0, 0, 0], ["Bi", "2c", "1/3", "2/3", 0.25]], "relaxed_in": "r²SCAN", "starting_structure": "a calculated one from the Open Quantum Materials Database", "slab": {"atoms": 16, "thickness_A": 12.6, "surface_cell": {"a": 4.19, "b": 7.26, "gamma": 90.0}}}, "ground_state": {"method": "r²SCAN", "program": "dft", "energy_above_hull_meV_per_atom": 22, "magnetic_order": "antiferromagnetic"}, "notes_on_the_results": {"notes": ["The slab, or the cell that it's set against, may not have kept the crystal's state of spins and orbitals. So its figures are unreliable, and none is given as a value."], "on_the_method": {"known_error": "None applies, since it gives no value."}}, "run_times": {"this_property": ["The learned potential PET-OMat, first guess at the structure, which DFT may not use (8 atoms): 9 s on 4 vCPUs (AMD EPYC).", "The learned potential PET-OMat, screening and relaxations of candidate slabs, 3 runs (at most 96 atoms): from 28 s (1 face) to 3.1 min (13 faces) on 16 vCPUs, summing to 4.1 min.", "r²SCAN relaxation in a fixed cell, 5 runs (spin-polarised, cell with vacuum): from 37 s (16 atoms, 54 k-points, 4 steps) to 5.9 min (32 atoms, 25 k-points, 6 steps) on 16 vCPUs, summing to 12 min.", "r²SCAN single point, 8 runs (spin-polarised): from 17 s (8 atoms, 1,053 k-points) to 5.7 min (32 atoms, 56 k-points, cell with vacuum) on 16 vCPUs, summing to 13 min.", "Together these used 7.8 vCPU-hours.", "These runs were for 4 cuts of its faces together."]}}